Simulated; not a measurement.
{"formula": "Ti4FeCo", "space_group": "P4/mmm", "property": "optical response and colour of a metal", "method": {"name": "r²SCAN", "program": "dft", "known_error": "In our tests on 21 metals, its reflectance near 633 nm missed the measured one by 4 percentage points in the median, but by 19 to 28 in copper, TiN and AuAl₂, and in an earlier test by 38 in VN."}, "notes": ["The spectrum is that of independent particles, without local fields or spin–orbit coupling. The free electrons' damping isn't calculated, but taken as 0.1 eV. The transitions between bands are smeared by 0.1 eV, and their lifetimes, which would smooth peaks and dips, are left out.", "A reflectance is a flat surface's at normal incidence, and the colour is that of its mirror reflection in daylight. They and ε are means over polarisations. The film is free-standing and has that mean ε, and the sunlight is AM1.5G. The sphere is far smaller than the wavelength, and a value for a range is a mean over photon energy. The dip is the lowest clear local minimum from 390 to 750 nm, and its place is only rough.", "These are the figures of the magnetic order that is given, and can change much with that order. The plasma energy and colour can be far off if the moments are false.", "The lowest plasmon is taken as the first energy at which ε₁ rises through zero with an ε₂ under 2, or under 5 if that zero is sharp. The strongest peak of energy loss can lie far higher. Over 8 eV ε₁ often grazes zero, so the plasmon can be many eV wide, and another zero could have counted. Its energy hasn't been tested against measurement.", "The remaining notes are on the crystal's structure and ground state.", "r²SCAN puts the magnetic metals Cr, Fe and Co too low in energy beside many of their compounds, so one that has been made can seem unstable, most of all where that element is among its competing phases.", "r²SCAN can give a metal moments that are too large, or that the real one lacks, and can choose the wrong order."], "structure": {"cell": {"a": 2.998, "c": 9.619}, "sites": [["Ti", "2g", 0, 0, 0.3454], ["Ti", "2h", 0.5, 0.5, 0.1508], ["Fe", "1a", 0, 0, 0], ["Co", "1d", 0.5, 0.5, 0.5]], "relaxed_in": "r²SCAN", "starting_structure": "a calculated one from the Alexandria database"}, "values": {"unscreened_plasma_energy_of_free_electrons_eV": 3.9, "least_unscreened_plasma_energy_over_polarisations_eV": 3.35, "polarisation_of_plasmon_and_onset": "across c", "lowest_plasmon_eV": 10.02, "interband_onset_eV": null, "reflectance_percent": {"450 nm": 52, "550 nm": 56, "633 nm": 56, "650 nm": 57}, "permittivity_at_633_nm": {"ε1": 2.7, "ε2": 26}, "dip_in_reflectance": {"wavelength_nm": 430, "reflectance_percent": 51}, "interband_ε2": {"0.5 eV": 57, "0.75 eV": 33, "1 eV": 26, "1.25 eV": 26, "1.5 eV": 30, "2 eV": 26, "3 eV": 20, "5 eV": 9.7}, "colour_CIELAB": {"L*": 79, "a*": -1, "b*": 3, "C*": 3}, "sunlight_absorbed_by_an_opaque_piece_percent": 42, "daylight_through_a_10_nm_film_percent": 18, "width_of_hyperbolic_range_eV": 0.0, "absorption_of_a_small_sphere_in_water_um2_per_um3": {"400 to 700 nm": 11, "700 to 1350 nm": 4.3}, "mean_interband_ε2_from_800_to_2500_nm": 32}, "ground_state": {"method": "r²SCAN", "program": "dft", "energy_above_hull_meV_per_atom": 46, "magnetic_order": "ferromagnetic"}, "notes_on_the_results": {"notes": ["The free electrons' plasma energy is 3.90 eV (4.2 across c and 3.3 along c). The plasmon is given for light polarised across c, where the crystal conducts best. That polarisation's ε₁ first rises through zero at 1.00 eV, but with an ε₂ of 27 that is too damped to count as a plasmon. The lowest zero that is sharp, or has little loss, is the plasmon at 10.02 eV.", "Up to 8 eV, the mean ε₂ of the transitions between bands has a local peak of 3.6 at 7.6 eV. For light polarised across c, the ε₂ of the transitions between bands is already over 1 at 0.3 eV, the lowest energy that is looked at, so no onset is given. A clear window, in which it stays under 1 just above the plasmon, is looked for only where the plasmon lies under 5 eV.", "At 633 nm, depending on the polarisation, it reflects 58% across c and 53% along c, a contrast of 4 points by the unrounded values.", "The absorption of a small sphere of it in water has no strong, clear peak between 0.5 and 5 eV, but rises to 47 μm² per μm³ by 5 eV. The sphere's plasmon needs ε₁ near −3.5 and a small ε₂.", "From 3.26 eV to 3.62 eV, ε₁ is negative for one polarisation and positive for another, and that is the widest of several such stretches. But to count as hyperbolic it has to be larger in size than ε₂ in both, and no such range is 0.05 eV wide. Within that stretch it comes nearest at 3.52 eV, where ε is −2.4 + 19i across c and 0.70 + 20i along c."]}, "run_times": {"this_property": ["r²SCAN single point with independent-particle optics (6 atoms, 1,152 k-points, 102 bands, k·p interpolation between the k-points, spin-polarised): 2.2 min on 4 vCPUs (AMD EPYC)."]}}